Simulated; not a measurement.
{"formula": "LaNiTeO6", "space_group": "C2", "property": "electronic permittivity and Born charges", "method": {"name": "HSE06 perturbation theory, with the ions held, on the structure from r²SCAN+U (U = 2.4 eV on Ni), in its magnetic order", "program": "dft", "known_error": "In our tests of HSE06 on 15 magnetic insulators, beside four in which it gave no value or didn't finish, the electronic permittivity was typically 6% from the measured one, and no crystal's mean error was much over 10%, except in two compounds of Eu, whose values were 20 and 51% too high."}, "notes": ["The indices and the reflectance, at normal incidence, hold well below the gap and above the vibrations, and the polarisability is by Clausius and Mossotti's relation. A single permittivity is a mean over directions, and the single index and the reflectance follow from the mean electronic permittivity. The principal indices are listed lowest first, and the birefringence is their spread.", "Tensors have x along a and y in the plane of a and b, and a Born tensor is that of the atom at its site's listed position, with a row for each direction of the field. An element's sites are numbered in the structure's order.", "The structure's stability wasn't tested in HSE06.", "The values leave out spin–orbit coupling.", "The remaining notes are on the crystal's structure and ground state.", "In our tests on oxides, the gap in r²SCAN with a U missed measured ones by 0.5 eV on average, and was about as often too wide as too narrow.", "r²SCAN+U can choose the wrong magnetic order, or give one to a crystal that really has none."], "caution": "Some of these results are doubtful; see the notes after them.", "structure": {"cell": {"a": 5.211, "b": 8.67, "c": 5.25, "beta": 91.53}, "sites": [["La", "2a", 0, 0, 0], ["Ni", "2b", 0, 0.6725, 0.5], ["Te", "2b", 0, 0.336, 0.5], ["O", "4c", 0.1257, 0.509, 0.7034], ["O", "4c", 0.1738, 0.1968, 0.7231], ["O", "4c", 0.1887, 0.8226, 0.6947]], "relaxed_in": "r²SCAN+U (U = 2.4 eV on Ni)", "starting_structure": "a calculated one from the Alexandria database"}, "values": {"electronic_permittivity": 4.24, "refractive_index": 2.06, "principal_refractive_indices": [1.913, 2.079, 2.176], "birefringence": 0.262, "reflectance_below_the_gap": 0.12, "electronic_polarisability_Å3_per_formula_unit": 14.7, "electronic_permittivity_tensor": [[4.29, 0, 0.14], [0, 4.73, 0], [0.14, 0, 3.69]], "born_charges_e": [{"site": "La", "mean": 4.57, "tensor": [[3.91, 0, 0.18], [0, 4.28, 0], [-0.06, 0, 5.53]]}, {"site": "Ni", "mean": 2.44, "tensor": [[2.91, 0, -0.06], [0, 2.87, 0], [0.03, 0, 1.55]]}, {"site": "Te", "mean": 5.21, "tensor": [[6.19, 0, -0.58], [0, 5.9, 0], [0.05, 0, 3.53]]}, {"site": "O1", "mean": -1.9, "tensor": [[-1.78, -0.07, -0.46], [0.14, -2.27, 0.27], [-0.74, 0.16, -1.66]]}, {"site": "O2", "mean": -2.08, "tensor": [[-2.2, 0.09, 0.39], [0.06, -2.14, 0.61], [0.28, 0.8, -1.91]]}, {"site": "O3", "mean": -2.13, "tensor": [[-2.53, -0.46, 0.3], [-0.5, -2.11, -0.8], [0.45, -0.73, -1.73]]}]}, "ground_state": {"method": "r²SCAN+U", "program": "dft", "energy_above_hull_meV_per_atom": 0, "magnetic_order": "ferromagnetic", "kind_of_order_is_decided_in_this_method": false}, "notes_on_the_results": {"notes": ["Where the gap without exact exchange is narrow or closed, as it is here, HSE06's electronic permittivity can be far off.", "The remaining notes are on the crystal's structure and ground state.", "The magnetic order is undecided, since the lowest states are too close to rank with confidence.", "The gap depends on the order: in r²SCAN+U and on the same k-points, another state, with opposed spins and no net moment, has a gap that is 0.11 eV wider."]}, "run_times": {"this_property": ["HSE06 single point (9 atoms, 72 k-points, spin-polarised): 28 min on 16 vCPUs (Intel Xeon).", "HSE06 DFPT permittivity and Born charges with their ground state (9 atoms, 72 k-points, further k-points of its own for the field's response, spin-polarised): 2.8 min on 32 vCPUs (AMD EPYC).", "Together these used 8.9 vCPU-hours."]}}